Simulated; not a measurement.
{"formula": "C13H13NO2S", "space_group": "P2_1", "property": "spin–orbit splittings at the band edges", "method": {"name": "r²SCAN with spin–orbit coupling", "program": "dft", "known_error": "In our tests on 11 semiconductors with no atom heavier than tellurium, r²SCAN's split-off energies were typically 5% under the measured ones (in Carrier and Wei, arXiv:cond-mat/0403409), while its gaps are usually too narrow, and its spin splittings have had only one test against measurement (Sakano et al., arXiv:1205.3005)."}, "notes": ["The bands, and so the gap, were made self-consistent with spin–orbit coupling, with no atom moved.", "Coordinates of k are in the reciprocal axes of the conventional cell.", "The remaining notes are on the crystal's structure and ground state.", "In a crystal of molecules, the gap in r²SCAN+rVV10 was typically 35 to 45% narrower than by G₀W₀ in our tests."], "structure": {"cell": {"a": 5.416, "b": 7.932, "c": 13.321, "beta": 98.15}, "sites": [["C", "2a", -0.0116, 0, 0.4832], ["C", "2a", 0.0344, 0.5727, 0.951], ["C", "2a", 0.1017, 0.9374, 0.4031], ["C", "2a", 0.0979, 0.9765, 0.5824], ["C", "2a", 0.1995, 0.6696, 0.9074], ["C", "2a", 0.3245, 0.8896, 0.6049], ["C", "2a", 0.3317, 0.8521, 0.4248], ["C", "2a", 0.3556, 0.7042, 0.0781], ["C", "2a", 0.3827, 0.7451, 0.9803], ["C", "2a", 0.3821, 0.2591, 0.2708], ["C", "2a", 0.4408, 0.8283, 0.5261], ["C", "2a", 0.459, 0.7915, 0.3437], ["C", "2a", 0.4845, 0.2586, 0.827], ["H", "2a", 0.0096, 0.0257, 0.6446], ["H", "2a", 0.1241, 0.0018, 0.0849], ["H", "2a", 0.1057, 0.9078, 0.2626], ["H", "2a", 0.1867, 0.5669, 0.5336], ["H", "2a", 0.1879, 0.6874, 0.8263], ["H", "2a", 0.2158, 0.3003, 0.3019], ["H", "2a", 0.3409, 0.2563, 0.1886], ["H", "2a", 0.3713, 0.3653, 0.8461], ["H", "2a", 0.3549, 0.1581, 0.7973], ["H", "2a", 0.3607, 0.2297, 0.6348], ["H", "2a", 0.3835, 0.2612, 0.4598], ["H", "2a", 0.4362, 0.1334, 0.2995], ["H", "2a", 0.5292, 0.8285, 0.9626], ["O", "2a", 0.0104, 0.4597, 0.6925], ["O", "2a", 0.4158, 0.8739, 0.7051], ["N", "2a", 0.3676, 0.8129, 0.2502], ["S", "2a", 0.1021, 0.5737, 0.0806]], "relaxed_in": "r²SCAN+rVV10", "starting_structure": "a measured one from the Crystallography Open Database"}, "values": {"r²SCAN_gap_without_the_coupling_eV": 2.53, "r²SCAN_gap_with_the_coupling_eV": 2.53, "valence_top_at": "zone-boundary point k = (0, 0, 0.5)", "conduction_bottom_at": "zone-boundary point k = (0, 0, 0.5)", "valence_spin_splitting_meV": 0, "valence_spin_splitting_coefficient_α_eV_Å": "under 0.05", "conduction_spin_splitting_meV": 0, "conduction_spin_splitting_coefficient_α_eV_Å": "under 0.05"}, "ground_state": {"method": "r²SCAN+rVV10", "program": "dft", "energy_above_hull_meV_per_atom": 223, "magnetic_order": "none"}, "notes_on_the_results": {"notes": ["Without the coupling, neither edge is a threefold level that lies clear of the other bands, so no split-off energy is given.", "Spins at the valence edge: the band's two branches lie within 1 meV of each other. Near the zone-boundary point k = (0, 0, 0.5) they have no splitting that is linear in k, or one with a coefficient under 0.05 eV Å.", "Spins at the conduction edge: the band's two branches lie within 1 meV of each other. Near the zone-boundary point k = (0, 0, 0.5) they have no splitting that is linear in k, or one with a coefficient under 0.05 eV Å.", "The remaining notes are on the crystal's structure and ground state.", "Its volume ends 8% smaller than in the measured structure from which it began. The calculation leaves out thermal and zero-point expansion."]}, "run_times": {"this_property": ["r²SCAN single point, 2 runs (60 atoms): 19 s (24 k-points) and 31 s (72 k-points) on 16 vCPUs (Intel Xeon).", "r²SCAN single point with band energies, 2 runs (60 atoms, 24 k-points): 25 s (bands at 22 k-points) and 48 s (bands at 56 k-points) on 16 vCPUs (Intel Xeon).", "r²SCAN+SOC single point with band energies (60 atoms, 24 k-points, with a search for the band edges over many further k-points): 2.9 min on 16 vCPUs (Intel Xeon).", "Together these used 78 vCPU-minutes."]}}